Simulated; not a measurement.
{"what": "The least recoil energy that knocks ZnCl off a surface, as in sputtering and in the ion step of plasma atomic layer etching", "surface": "bare wurtzite ZnO(10-10), then modified (O replaced by 2 Cl: 1 in the cell, or 0.7 per nm²)", "kick": "It's given to the group ZnCl, led by its Zn, with ligands that it shared with its neighbours, along the outward normal. All its atoms get the same velocity, whereas a real collision usually hits one. Of a recoil of the Zn alone, only 65% would be the motion of the group as a whole, so its threshold could be quite different.", "series": "Other records change the material, its ending, the modifier, its coverage, the kicked atoms or the angle.", "method": "Born–Oppenheimer molecular dynamics in plane-wave PAW DFT, with r²SCAN in VASP, a cutoff of 400 eV and no dipole correction. It has Γ alone, Gaussian smearing of 0.08 eV, whose free energy it follows, and the PAW files Cl, O and Zn.", "search": "The kicked atoms are given one common velocity, and the rest start still, at 0 K. Velocity Verlet moves them on VASP's forces, with no thermostat and a time step that keeps each move under about 0.1 Å. As bonds stretch, the electrons are solved again from spin-polarised starts, and a lower state is taken. A trial near the threshold then goes back to about where that state became the lower. The energy that it still gains is added to the outward motion of the kicked atoms and their ligands. A trial ends once the leading atom has turned back, or has come clear, with whatever it carries, by 2.5 Å more than the covalent radii's sum and at least 4 Å, or by 0.8 Å less once it's over the whole slab and pulled by under 0.2 eV/Å. One that does neither in 1.6 ps or 700 steps, or that nears the slab's next image, counts as not leaving. One that is clear counts as leaving if it has energy to spare. That is its kinetic energy along the normal, less the binding that remains and the numerical drift of the total energy, of which a hot molecule, or one with atoms that weren't kicked, is charged only its rise's share. The binding comes from the slab and the fragment calculated apart, each neutral and as it stands. Kicks are tried until one that takes it off and one that doesn't lie within 6%. That assumes that a stronger kick never does less, which can fail where the atom runs into others or can take them with it. Where that seemed likely, a weaker kick was tried too.", "limits": "This is one site and one direction, and counts only the first flight. What leaves is taken to be neutral, and the electrons stay in their lowest state that was found. Their total spin is free to change, which a real flight may be too quick for, and would then cost more. There are no vibrations, which would spread the threshold, and no spin–orbit coupling, which would lower it for a heavy open-shell atom. It isn't the ion energy at which sputtering begins, since an ion passes on only part of its energy, and that has to be turned outwards.", "check_against_measurements": "Three thresholds in r²SCAN were checked against electron-beam damage. A threshold's largest part is the energy to free an atom, which was checked by 24 elements' cohesive energies, without zero-point or spin–orbit terms. In r²SCAN those are a mean of 0.36 eV (6%) off, and the differences between elements 0.51 eV (25%), of which 94% have the right sign. The three thresholds meet the marks that were set beforehand, and those differences miss theirs, of 20%. Neither check has a surface of this sort, so it's unchecked.", "slab": "Zn₆₄Cl₂O₆₃, over 134 Å². The slab was cut from the bulk crystal, with 4 bilayers, of which the lowest 2 are held. Its back is bare and relaxed. The modified layer is the lowest, in r²SCAN+rVV10 in our DFT code, of those that learned potentials proposed after 6,566 trial structures. A plasma leaves a layer that is less ordered, and often thicker. Its lattice is r²SCAN+rVV10's, from our DFT code. Its free atoms were relaxed in r²SCAN in VASP, to a largest force of 0.03 eV/Å.", "threshold_in_r²SCAN": {"eV": 6.93, "between_eV": [6.848, 7.225], "found": "where the spare energy vanishes, by interpolation", "the_Zn_leaves_just_above_it_as": "ZnCl₂"}, "the_kicked_atoms": {"about": "In r²SCAN, before the kick. Bonds are judged by distance, up to 1.25 times the covalent radii's sum, but none is counted between a compound's cations, and only one for an H on a non-metal. Bader's charges scatter by about 0.1 e between like atoms.", "kicked_mass_Da": 100.8, "depth_of_the_Zn_under_the_highest_atom_Å": 1.71, "bonds_to_the_rest_Å": {"Zn–O": [1.95, 1.96], "Zn–Cl": [2.48], "Cl–Zn": [2.41]}, "bonds_within_the_group_Å": {"Zn–Cl": [2.3]}, "Bader_charges_e": {"the_kicked_Zn": 1.24, "the_whole_group": 0.65, "mean_of_the_atoms_that_hold_it": {"Cl": -0.62, "O": -1.26, "Zn": 1.26}}, "the_slab's_gap_on_these_k_points_eV": 1.28}, "frozen_removal_energy": {"about": "The energy to take the kicked atoms far away with every atom frozen, theirs and the slab's, as single points on the r²SCAN structure. The slab and the free atoms are each neutral, and each the lowest that a few starting spins led to. The other methods start from r²SCAN's electronic states, and only rVV10 has long-range dispersion. Nothing relaxes, so it's more than a desorption energy.", "eV": {"r²SCAN": 5.95, "r²SCAN+rVV10": 6.26, "PBEsol": 5.72, "RPBE": 4.2, "HSE06": 6.18}, "the_methods": "agree that it costs energy", "spread_eV": 2.07, "spread_%_of_r²SCAN's": 34.8, "moments_in_r²SCAN_μB": {"free ZnCl": 1, "the slab that is left": 0.93}}, "trials_in_r²SCAN": [{"kick_eV": 6.848, "outcome": "ZnCl₂ comes clear, but would fall back", "after_fs": 344, "steps_calculated": 117, "highest_rise_of_the_group's_centre_Å": 3.67, "binding_that_remains_eV": 0.09, "spare_eV": -0.04, "drift_of_the_total_energy_%_of_the_kick": 4.8}, {"kick_eV": 7.225, "outcome": "ZnCl₂ leaves", "after_fs": 329, "steps_calculated": 112, "highest_rise_of_the_group's_centre_Å": 4.33, "binding_that_remains_eV": 0.08, "spare_eV": 0.17, "drift_of_the_total_energy_%_of_the_kick": 4.1}, {"kick_eV": 8.061, "outcome": "ZnCl₂ leaves", "after_fs": 218, "steps_calculated": 76, "highest_rise_of_the_group's_centre_Å": 4.28, "kinetic_energy_along_the_normal_eV": 0.98, "binding_that_remains_eV": 0.13, "spare_eV": 0.74, "drift_of_the_total_energy_%_of_the_kick": 2.5}, {"kick_eV": 8.623, "outcome": "ZnCl₂ leaves", "after_fs": 195, "steps_calculated": 69, "highest_rise_of_the_group's_centre_Å": 4.31, "kinetic_energy_along_the_normal_eV": 1.37, "binding_that_remains_eV": 0.17, "spare_eV": 1.08, "drift_of_the_total_energy_%_of_the_kick": 1.9}], "the_slowest_flight_that_left": {"about": "In r²SCAN, after the kick of 7.225 eV. The rise, the kinetic energy and the pull are along the normal, for the centre of mass of the kicked atoms with any ligands that hung on them, less any that have broken away. Their moment is that within the PAW spheres, which hold only part of it.", "columns": ["fs", "rise_Å", "kinetic_energy_eV", "the_cell's_potential_energy_eV", "pull_back_eV_per_Å", "moment_μB"], "rows": [[15.16, 0.55, 6.18, 0.95, 2.96, 0.0], [31.61, 1.07, 4.52, 2.31, 3.16, 0.0], [49.61, 1.56, 3.09, 3.52, 2.75, 0.0], [70.61, 2.01, 1.89, 4.28, 2.44, 0.0], [103.6, 2.52, 0.74, 4.69, 1.99, 0.0], [157.6, 3.01, 0.65, 5.02, -2.09, 0.0], [202.6, 3.52, 0.4, 5.57, 1.73, 0.0], [271.6, 4.03, 0.55, 4.72, 0.82, 0.0]], "hardest_pull_eV_per_Å": 3.23, "at_a_rise_of_Å": 0.81, "as_ZnCl₂_comes_clear": {"angle_from_the_normal_deg": 23, "kinetic_energy_of_its_sideways_motion_eV": 0.07, "kinetic_energy_of_its_rotation_and_vibration_eV": 1.28, "kinetic_energy_of_the_slab_eV": 0.98, "largest_move_of_an_atom_of_the_slab_Å": 0.48}}, "tests_of_the_method": {"The frozen removal energy in r²SCAN on a shifted 2×2 mesh": {"eV": 6.04, "difference_eV": 0.09, "difference_%": 1.6}, "The frozen removal energy in r²SCAN with harder or semicore PAW files at 600 eV": {"eV": 5.96, "difference_eV": 0.02, "difference_%": 0.3}}, "structure": {"about": "In Å, with atoms counted from 0.", "cell": [[12.903, 0.0, 0.0], [0.0, 10.392, 0.0], [0.0, 0.0, 25.2]], "symbols": ["Zn", "Zn", "Zn", "Zn", "Zn", "Zn", "Zn", "Zn", "O", "O", "O", "O", "O", "O", "O", "O", "Zn", "Zn", "Zn", "Zn", "Zn", "Zn", "Zn", "Zn", "O", "O", "O", "O", "O", "O", "O", "O", "Zn", "Zn", "Zn", "Zn", "Zn", "Zn", "Zn", "Zn", "O", "O", "O", "O", "O", "O", "O", "O", "Zn", "Zn", "Zn", "Zn", "Zn", "Zn", "Zn", "Zn", "O", "O", "O", "O", "O", "O", "O", "O", "Zn", "Zn", "Zn", "Zn", "Zn", "Zn", "Zn", "Zn", "O", "O", "O", "O", "O", "O", "O", "O", "Zn", "Zn", "Zn", "Zn", "Zn", "Zn", "Zn", "Zn", "O", "O", "O", "O", "O", "O", "O", "O", "Zn", "Zn", "Zn", "Zn", "Zn", "Zn", "Zn", "Zn", "O", "O", "O", "O", "O", "O", "O", "O", "Zn", "Zn", "Zn", "Zn", "Zn", "Zn", "Zn", "Zn", "O", "O", "O", "O", "O", "O", "O", "Cl", "Cl"], "positions": [[1.607, 5.359, 2.344], [1.607, 0.163, 2.344], [4.833, 5.359, 2.344], [4.833, 0.163, 2.344], [8.059, 5.359, 2.344], [8.059, 0.163, 2.344], [11.284, 5.359, 2.344], [11.284, 0.163, 2.344], [1.611, 1.972, 2.0], [1.611, 7.168, 2.0], [4.837, 1.972, 2.0], [4.837, 7.168, 2.0], [8.062, 1.972, 2.0], [8.062, 7.168, 2.0], [11.288, 1.972, 2.0], [11.288, 7.168, 2.0], [12.901, 2.578, 2.815], [12.901, 7.774, 2.815], [3.224, 2.578, 2.815], [3.224, 7.774, 2.815], [6.45, 2.578, 2.815], [6.45, 7.774, 2.815], [9.676, 2.578, 2.815], [9.676, 7.774, 2.815], [12.897, 4.541, 2.964], [12.897, 9.737, 2.964], [3.22, 4.541, 2.964], [3.22, 9.737, 2.964], [6.446, 4.541, 2.964], [6.446, 9.737, 2.964], [9.672, 4.541, 2.964], [9.672, 9.737, 2.964], [-0.001, 5.179, 4.878], [-0.001, 10.376, 4.878], [3.225, 5.179, 4.878], [3.225, 10.376, 4.878], [6.45, 5.179, 4.878], [6.45, 10.376, 4.878], [9.676, 5.179, 4.878], [9.676, 10.376, 4.878], [0.003, 1.941, 4.765], [0.003, 7.137, 4.765], [3.228, 1.941, 4.765], [3.228, 7.137, 4.765], [6.454, 1.941, 4.765], [6.454, 7.137, 4.765], [9.68, 1.941, 4.765], [9.68, 7.137, 4.765], [1.616, 2.556, 5.675], [1.616, 7.752, 5.675], [4.841, 2.556, 5.675], [4.841, 7.752, 5.675], [8.067, 2.556, 5.675], [8.067, 7.752, 5.675], [11.293, 2.556, 5.675], [11.293, 7.752, 5.675], [1.612, 4.53, 5.758], [1.612, 9.726, 5.758], [4.838, 4.53, 5.758], [4.838, 9.726, 5.758], [8.064, 4.53, 5.758], [8.064, 9.726, 5.758], [11.289, 4.53, 5.758], [11.289, 9.726, 5.758], [1.608, 5.11, 7.666], [1.605, 10.364, 7.662], [4.838, 5.108, 7.661], [4.836, 10.377, 7.648], [8.04, 5.162, 7.608], [8.076, 10.353, 7.652], [11.302, 5.12, 7.647], [11.294, 10.354, 7.661], [1.59, 1.943, 7.593], [1.611, 7.099, 7.559], [4.89, 1.963, 7.609], [4.845, 7.094, 7.563], [8.053, 1.927, 7.551], [8.051, 7.125, 7.556], [11.305, 1.927, 7.552], [11.292, 7.098, 7.561], [-0.04, 2.519, 8.582], [0.001, 7.777, 8.438], [3.227, 2.574, 8.443], [3.224, 7.764, 8.432], [6.527, 2.528, 8.592], [6.446, 7.789, 8.428], [9.679, 2.574, 8.433], [9.679, 7.744, 8.439], [-0.006, 4.487, 8.558], [0.003, 9.736, 8.591], [3.23, 4.529, 8.583], [3.231, 9.726, 8.55], [6.474, 4.511, 8.593], [6.448, 9.746, 8.561], [9.641, 4.546, 8.531], [9.68, 9.693, 8.545], [12.9, 5.087, 10.499], [0.0, 10.353, 10.579], [3.209, 5.156, 10.544], [3.22, 10.359, 10.496], [6.329, 5.204, 10.42], [6.446, 10.376, 10.487], [9.788, 5.102, 10.395], [9.773, 10.369, 10.479], [-0.067, 1.928, 10.506], [12.918, 7.067, 10.343], [3.242, 1.933, 10.375], [3.243, 7.122, 10.361], [6.558, 1.973, 10.54], [6.46, 7.152, 10.367], [9.702, 1.929, 10.248], [9.63, 7.069, 10.359], [1.604, 2.705, 11.028], [1.605, 7.908, 10.998], [4.857, 2.707, 11.06], [4.831, 7.972, 11.002], [8.24, 2.167, 11.518], [8.075, 8.004, 10.997], [11.183, 2.606, 11.41], [11.288, 7.825, 10.996], [1.613, 4.529, 11.359], [1.634, 9.723, 11.348], [4.846, 9.786, 11.344], [8.096, 9.829, 11.305], [11.295, 4.499, 11.327], [11.304, 9.637, 11.335], [4.826, 4.539, 11.357], [8.029, 4.609, 11.913], [9.763, 1.915, 13.227]], "held_atoms": [0, 1, 2, 3, 4, 5, 6, 7, 8, 9, 10, 11, 12, 13, 14, 15, 16, 17, 18, 19, 20, 21, 22, 23, 24, 25, 26, 27, 28, 29, 30, 31, 32, 33, 34, 35, 36, 37, 38, 39, 40, 41, 42, 43, 44, 45, 46, 47, 48, 49, 50, 51, 52, 53, 54, 55, 56, 57, 58, 59, 60, 61, 62, 63], "kicked_atoms": [116, 128], "direction_of_the_kick": [0, 0, 1], "moves_of_over_0.2_Å_by_the_end_of_the_trial_at_7.225_eV": {"Zn 84": [0.08, -0.24, 0.0], "O 92": [-0.06, -0.18, -0.17], "O 94": [0.06, -0.14, -0.23], "Zn 100": [-0.24, -0.16, -0.32], "Zn 101": [0.19, -0.09, 0.02], "Zn 102": [0.29, -0.05, -0.38], "O 109": [0.0, -0.21, 0.04], "O 111": [0.1, -0.16, 0.1], "Zn 116": [-0.01, 1.26, 4.3], "Zn 117": [0.01, -0.22, -0.08], "Zn 118": [-0.08, -0.05, -0.39], "O 123": [0.03, -0.29, 0.07], "Cl 127": [1.55, -0.49, 2.39], "Cl 128": [-1.71, 0.62, 4.4]}}, "run_times": ["r²SCAN relaxation in VASP (129 atoms): 974 s on 32 vCPUs (AMD EPYC).", "single point in VASP (r²SCAN), 10 runs (126 to 129 atoms): 200 to 1,413 s each on 32 vCPUs (AMD EPYC, Intel Xeon).", "single points of a free atom or molecule in VASP, in several spin states (r²SCAN), 6 runs (2 to 3 atoms): 42 to 119 s each on 16 vCPUs (AMD EPYC, Intel Xeon).", "a leg of a r²SCAN trajectory in VASP, 10 runs (129 atoms): 722 to 4,903 s each on 32 vCPUs (AMD EPYC, Intel Xeon).", "single points in VASP (r²SCAN, r²SCAN+rVV10, PBEsol, RPBE), 2 runs (127 to 129 atoms): 368 to 613 s each on 32 vCPUs (AMD EPYC).", "single points of a free atom or molecule in VASP, in several spin states (r²SCAN, r²SCAN+rVV10, PBEsol, RPBE) (2 atoms): 68 s on 16 vCPUs (AMD EPYC).", "r²SCAN single point in VASP, with Bader's charges by critic2 (129 atoms): 191 s on 32 vCPUs (Intel Xeon).", "single points in VASP (r²SCAN, HSE06), 2 runs (127 to 129 atoms): 3,762 to 5,567 s each on 32 vCPUs (AMD EPYC, Intel Xeon).", "single points of a free atom or molecule in VASP, in several spin states (r²SCAN, HSE06) (2 atoms): 89 s on 16 vCPUs (AMD EPYC)."]}